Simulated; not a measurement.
{"formula": "CaIrGe3", "space_group": "I4mm", "property": "electron–phonon coupling and superconductivity", "method": {"name": "Harmonic phonons and their coupling to the electrons by linear response in r²SCAN, without spin–orbit coupling, and then the isotropic Eliashberg equations, with an assumed μ* of 0.13, the conventional value (arXiv:cond-mat/9604124), which we take at the phonons' root mean square energy", "program": "dft", "known_error": "In our tests on 39 superconductors it gave 0.3 to 5.5 times the measured transition temperature, and typically 1.3 times, on 20 its λ was typically 1.5 times the value inferred from experiment, and a few metals that hardly superconduct, or don't, got transitions of up to 12 K."}, "notes": ["The mesh of phonons stands for a supercell 12 Å wide. The electrons' smearing of 0.4 eV, with which the phonons were calculated, can hide a weak charge-density wave. For the sums over the Fermi surface, the phonons and their coupling were interpolated onto a much denser mesh.", "Spin–orbit coupling is left out, which may matter with Ir.", "Our own script gets the gap at 0 K, which is Δ and not 2Δ, from the isotropic transition by Mitrović's fit, the coherence length from that gap, and the penetration depth from λ and the plasma energy, as means over directions for a crystal without defects."], "caution": "Some of these results are doubtful; see the notes after them.", "structure": {"cell": {"a": 4.413, "c": 10.004}, "sites": [["Ca", "2a", 0, 0, 0], ["Ir", "2a", 0, 0, 0.3511], ["Ge", "2a", 0, 0, 0.5877], ["Ge", "4b", 0, 0.5, 0.245]], "relaxed_in": "r²SCAN", "starting_structure": "a calculated one, made by putting other elements into a structure from the Materials Project or the Crystallography Open Database and relaxing it with the learned potential PET-OMat"}, "values": {"electron_phonon_coupling_lambda": 0.49, "lambda_by_the_element_that_moves": {"Ca": 0.09, "Ir": 0.12, "Ge": 0.29}, "three_lowest_branches_share_of_lambda_percent": 39, "most_strongly_coupled_share_of_the_zone_that_gives_half_of_lambda_percent": 45, "superconducting_temperature_K": 0.88, "superconducting_temperature_at_other_mu_star_K": {"0.10": 1.5, "0.16": 0.44}, "superconducting_temperature_anisotropic_K": 0.9, "superconducting_temperature_by_mcmillans_formula_K": 1.0, "superconducting_temperature_by_allen_and_dynes_formula_K": 1.0, "superconducting_gap_meV": 0.13, "london_penetration_depth_nm": 57, "coherence_length_nm": 680, "sommerfeld_coefficient_with_phonon_enhancement_mJ_per_K2_per_mol_of_formula_units": 5.5, "states_of_both_spins_at_fermi_level_per_eV_per_atom": 0.31, "plasma_energy_eV": 4.2, "root_mean_square_fermi_speed_1e6_m_per_s": 0.65, "coupling_weighted_logarithmic_mean_phonon_energy_meV": 13, "coupling_weighted_root_mean_square_phonon_energy_meV": 16, "lambda_times_mean_square_phonon_energy_meV2": 130, "phonon_energy_below_which_half_of_lambda_lies_meV": 14, "highest_phonon_energy_meV": 33}, "ground_state": {"method": "r²SCAN", "program": "dft", "energy_above_hull_meV_per_atom": 1, "magnetic_order": "none"}, "notes_on_the_results": {"notes": ["The anisotropic transition temperature is from equations that let the gap vary over the Fermi surface, and follow the density of states away from the Fermi level. At a quarter of that temperature, the middle 90% of the states at the Fermi level have gaps of 0.112 to 0.157 meV, a spread of 34% of their mean. With a transition under 1 K, that spread is unsure, and isn't among the values.", "With an eighth of the points on the mesh for the Fermi surface, λ comes out within 1%, and the transition within 0.1 K. The full mesh's density of states is within 3% of the converged one. The phonons' own mesh wasn't refined. At q = (0.5, 0, 0.5) in the reciprocal axes of the cell that is given, where a distortion would double the primitive cell, the phonons are merely interpolated, so an instability there could be missed."]}, "run_times": {"this_property": ["r²SCAN single point, 2 runs (5 atoms): 3 s (5×5×5 k-mesh) and 8 s (972 k-points) on 4 vCPUs (AMD EPYC).", "r²SCAN relaxation (5 atoms, 400 k-points, 2 steps): 7 s on 4 vCPUs (AMD EPYC).", "r²SCAN DFPT electron–phonon coupling with its ground state, Boltzmann resistivity and Eliashberg equations (5 atoms, 432 k-points, 16-point q-mesh, 8,192-point fine k- and q-mesh): 21 min on 16 vCPUs (AMD EPYC).", "Together these used 5.7 vCPU-hours."]}}